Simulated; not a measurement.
{"series": "The Pd–Tl system: Hall coefficients", "what_changes": "the structure, and the share of Tl where the formulas differ", "about": "These values are gathered from the members' own records, and the series may have further members that aren't given here. A pair of members is compared in the methods that have both. The methods disagree on it if two put it in opposite orders, each by more than any stated margin, and it's otherwise too close to tell if one is within that margin. Signs are counted likewise. A percentage is null where the mean size is within the margin. Agreement between methods doesn't show that they're right.", "quantities": [{"quantity": "the mean weak-field Hall coefficient at 295 K, for equal mean free paths, in 1e-10 m³/C", "methods_and_checks": ["Plane-wave PAW DFT, on perfect crystals at zero pressure, some of which may really be disordered, or stable only at another pressure or temperature. The main method is r²SCAN. Every method takes the main one's 0 K lattice. The transport is semiclassical, and the scattering isn't calculated: all states are assumed to have equal paths. The mean is a third of the Hall tensor's trace, and is negative for electrons. Our Hall coefficients missed their lab check, which was fixed beforehand for equal paths. In 15 nonmagnetic compounds at room temperature, two of them silicides and none an aluminide, the main method's differed from the measured ones by a median 59%, with one sign wrong, and 5 of 14 elements' signs were wrong too. For equal times the compounds' differed by 57%, with no sign wrong. With the phonons' own scattering they differed by 39%, with no sign wrong, in the 14 that gave a value. Most of the measurements are of films or were read off figures, and three doubtful ones were left out. Other studies of three of our worst misses, which we looked for only afterwards, differ from those used by up to tenfold and lie nearer to ours, so these figures may overstate our errors up to twofold."], "members": [{"member": "Pd3Tl (I4/mmm)", "r²SCAN": 14.3, "PBEsol": 13.9, "LAK": 11.3, "HSE06": 13.2, "r²SCAN with spin–orbit coupling": 14.3}, {"member": "Pd2Tl (Pnma)", "note": "In r²SCAN its bands' parts of the mean Hall coefficient for equal paths nearly cancel, so unequal scattering could change even its sign. In r²SCAN its ρλ differs 2.9-fold between directions, so a polycrystal's Hall coefficient can lie far from this mean.", "r²SCAN": 0.916, "PBEsol": 0.627, "LAK": 0.869, "HSE06": 1.05, "r²SCAN with spin–orbit coupling": 1.81}, {"member": "Pd13Tl9 (P-3m1)", "note": "For a field along at least one axis, the Hall coefficient's sign depends on the scattering. In r²SCAN its bands' parts of the mean Hall coefficient for equal paths nearly cancel, so unequal scattering could change even its sign. In PBEsol the Hall tensor's terms change sharply with energy, which our row of energies may not resolve, so at 295 K it may be 10% off or more.", "r²SCAN": -2.12, "PBEsol": -1.12, "LAK": -6.43, "HSE06": -3.36, "r²SCAN with spin–orbit coupling": -2.07}, {"member": "PdTl2 (I4/mcm)", "note": "The mean Hall coefficient's sign depends on the scattering: r²SCAN's for equal paths is the opposite of that for equal times, and so may be wrong. In r²SCAN its bands' parts of the mean Hall coefficient for equal paths nearly cancel, so unequal scattering could change even its sign.", "r²SCAN": -1.32, "PBEsol": -1.13, "LAK": -1.62, "HSE06": -1.25, "r²SCAN with spin–orbit coupling": -1.54}], "agreement": {"margin": 0.05, "all methods": {"on_each_member's_sign": {"agree": 4, "disagree": 0}, "on_each_pair's_order": {"agree": 5, "disagree": 0, "too_close_to_tell": 1}}, "PBEsol against r²SCAN": {"on_each_member's_sign": {"agree": 4, "disagree": 0}, "on_each_pair's_order": {"agree": 5, "disagree": 0, "too_close_to_tell": 1}, "mean_difference": 0.125, "mean_absolute_difference_as_percent_of_the_mean_size": 10.1, "mean_absolute_difference_in_changes_between_members_as_percent_of_their_mean_size": 9.1}, "LAK against r²SCAN": {"on_each_member's_sign": {"agree": 4, "disagree": 0}, "on_each_pair's_order": {"agree": 6, "disagree": 0}, "mean_difference": -1.91, "mean_absolute_difference_as_percent_of_the_mean_size": 41.0, "mean_absolute_difference_in_changes_between_members_as_percent_of_their_mean_size": 30.1}, "HSE06 against r²SCAN": {"on_each_member's_sign": {"agree": 4, "disagree": 0}, "on_each_pair's_order": {"agree": 6, "disagree": 0}, "mean_difference": -0.534, "mean_absolute_difference_as_percent_of_the_mean_size": 13.6, "mean_absolute_difference_in_changes_between_members_as_percent_of_their_mean_size": 10.3}, "r²SCAN with spin–orbit coupling against r²SCAN": {"on_each_member's_sign": {"agree": 4, "disagree": 0}, "on_each_pair's_order": {"agree": 6, "disagree": 0}, "mean_difference": 0.181, "mean_absolute_difference_as_percent_of_the_mean_size": 6.2, "mean_absolute_difference_in_changes_between_members_as_percent_of_their_mean_size": 6.6}}}, {"quantity": "the mean weak-field Hall coefficient at 295 K, for equal relaxation times, in 1e-10 m³/C", "methods_and_checks": ["Plane-wave PAW DFT, on perfect crystals at zero pressure, some of which may really be disordered, or stable only at another pressure or temperature. The main method is r²SCAN. Every method takes the main one's 0 K lattice. The transport is semiclassical, and the scattering isn't calculated: all states are assumed to have equal times. The mean is a third of the Hall tensor's trace, and is negative for electrons. Our Hall coefficients missed their lab check, which was fixed beforehand for equal paths. In 15 nonmagnetic compounds at room temperature, two of them silicides and none an aluminide, the main method's differed from the measured ones by a median 59%, with one sign wrong, and 5 of 14 elements' signs were wrong too. For equal times the compounds' differed by 57%, with no sign wrong. With the phonons' own scattering they differed by 39%, with no sign wrong, in the 14 that gave a value. Most of the measurements are of films or were read off figures, and three doubtful ones were left out. Other studies of three of our worst misses, which we looked for only afterwards, differ from those used by up to tenfold and lie nearer to ours, so these figures may overstate our errors up to twofold."], "members": [{"member": "Pd3Tl (I4/mmm)", "r²SCAN": 8.86, "PBEsol": 9.97, "LAK": 5.82, "HSE06": 6.3, "r²SCAN with spin–orbit coupling": 8.92}, {"member": "Pd2Tl (Pnma)", "note": "In r²SCAN its bands' parts of the mean Hall coefficient for equal paths nearly cancel, so unequal scattering could change even its sign. In r²SCAN its ρλ differs 2.9-fold between directions, so a polycrystal's Hall coefficient can lie far from this mean.", "r²SCAN": 0.376, "PBEsol": 0.518, "LAK": 0.005, "HSE06": 0.437, "r²SCAN with spin–orbit coupling": 1.0}, {"member": "Pd13Tl9 (P-3m1)", "note": "For a field along at least one axis, the Hall coefficient's sign depends on the scattering. In r²SCAN its bands' parts of the mean Hall coefficient for equal paths nearly cancel, so unequal scattering could change even its sign. In PBEsol the Hall tensor's terms change sharply with energy, which our row of energies may not resolve, so at 295 K it may be 10% off or more.", "r²SCAN": -4.04, "PBEsol": -3.4, "LAK": -5.87, "HSE06": -4.22, "r²SCAN with spin–orbit coupling": -2.15}, {"member": "PdTl2 (I4/mcm)", "note": "The mean Hall coefficient's sign depends on the scattering: r²SCAN's for equal paths is the opposite of that for equal times, and so may be wrong. In r²SCAN its bands' parts of the mean Hall coefficient for equal paths nearly cancel, so unequal scattering could change even its sign.", "r²SCAN": 0.273, "PBEsol": 0.449, "LAK": -0.136, "HSE06": 0.091, "r²SCAN with spin–orbit coupling": 0.916}], "agreement": {"margin": 0.05, "all methods": {"on_each_member's_sign": {"agree": 2, "disagree": 1, "too_close_to_tell": 1}, "on_each_pair's_order": {"agree": 6, "disagree": 0}}, "PBEsol against r²SCAN": {"on_each_member's_sign": {"agree": 4, "disagree": 0}, "on_each_pair's_order": {"agree": 6, "disagree": 0}, "mean_difference": 0.517, "mean_absolute_difference_as_percent_of_the_mean_size": 15.3, "mean_absolute_difference_in_changes_between_members_as_percent_of_their_mean_size": 8.7}, "LAK against r²SCAN": {"on_each_member's_sign": {"agree": 2, "disagree": 1, "too_close_to_tell": 1}, "on_each_pair's_order": {"agree": 6, "disagree": 0}, "mean_difference": -1.41, "mean_absolute_difference_as_percent_of_the_mean_size": 41.7, "mean_absolute_difference_in_changes_between_members_as_percent_of_their_mean_size": 24.3}, "HSE06 against r²SCAN": {"on_each_member's_sign": {"agree": 4, "disagree": 0}, "on_each_pair's_order": {"agree": 6, "disagree": 0}, "mean_difference": -0.715, "mean_absolute_difference_as_percent_of_the_mean_size": 22.0, "mean_absolute_difference_in_changes_between_members_as_percent_of_their_mean_size": 20.3}, "r²SCAN with spin–orbit coupling against r²SCAN": {"on_each_member's_sign": {"agree": 4, "disagree": 0}, "on_each_pair's_order": {"agree": 6, "disagree": 0}, "mean_difference": 0.804, "mean_absolute_difference_as_percent_of_the_mean_size": 23.7, "mean_absolute_difference_in_changes_between_members_as_percent_of_their_mean_size": 14.2}}}, {"quantity": "the transverse magnetoresistance at 295 K, in 10 T and for a path of 10 nm, in %", "methods_and_checks": ["Plane-wave PAW DFT, on perfect crystals at zero pressure, some of which may really be disordered, or stable only at another pressure or temperature. The main method is r²SCAN. Every method takes the main one's 0 K lattice. The transport is semiclassical, and the scattering isn't calculated: all states are assumed to have equal paths. It's a mean over three axes at right angles, and has no lab check."], "members": [{"member": "Pd3Tl (I4/mmm)", "r²SCAN": 3.4, "PBEsol": 3.4, "LAK": 3.5, "HSE06": 3.5, "r²SCAN with spin–orbit coupling": 3.1}, {"member": "Pd2Tl (Pnma)", "r²SCAN": 2.4, "PBEsol": 2.3, "LAK": 2.4, "HSE06": 2.3, "r²SCAN with spin–orbit coupling": 2.4}, {"member": "Pd13Tl9 (P-3m1)", "r²SCAN": 7.5, "PBEsol": 6.7, "LAK": 8.0, "HSE06": 7.3, "r²SCAN with spin–orbit coupling": 6.0}, {"member": "PdTl2 (I4/mcm)", "r²SCAN": 3.0, "PBEsol": 3.0, "LAK": 3.0, "HSE06": 2.9, "r²SCAN with spin–orbit coupling": 2.6}], "agreement": {"margin": 0.01, "all methods": {"on_each_member's_sign": {"agree": 4, "disagree": 0}, "on_each_pair's_order": {"agree": 6, "disagree": 0}}, "PBEsol against r²SCAN": {"on_each_member's_sign": {"agree": 4, "disagree": 0}, "on_each_pair's_order": {"agree": 6, "disagree": 0}, "mean_difference": -0.225, "mean_absolute_difference_as_percent_of_the_mean_size": 5.5, "mean_absolute_difference_in_changes_between_members_as_percent_of_their_mean_size": 15.9}, "LAK against r²SCAN": {"on_each_member's_sign": {"agree": 4, "disagree": 0}, "on_each_pair's_order": {"agree": 6, "disagree": 0}, "mean_difference": 0.15, "mean_absolute_difference_as_percent_of_the_mean_size": 3.7, "mean_absolute_difference_in_changes_between_members_as_percent_of_their_mean_size": 10.2}, "HSE06 against r²SCAN": {"on_each_member's_sign": {"agree": 4, "disagree": 0}, "on_each_pair's_order": {"agree": 6, "disagree": 0}, "mean_difference": -0.075, "mean_absolute_difference_as_percent_of_the_mean_size": 3.1, "mean_absolute_difference_in_changes_between_members_as_percent_of_their_mean_size": 5.7}, "r²SCAN with spin–orbit coupling against r²SCAN": {"on_each_member's_sign": {"agree": 4, "disagree": 0}, "on_each_pair's_order": {"agree": 6, "disagree": 0}, "mean_difference": -0.55, "mean_absolute_difference_as_percent_of_the_mean_size": 13.5, "mean_absolute_difference_in_changes_between_members_as_percent_of_their_mean_size": 29.3}}}]}